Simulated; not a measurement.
{"formula": "C8H4F3N", "space_group": "P2_1/c", "property": "point defect", "of": {"defect": "N vacancy"}, "method": {"name": "r²SCAN+rVV10 supercell at one k-point, searched from several starting structures in PBEsol, corrected for its size, and set against HSE06's band edges", "program": "VASP 6.6.1, with our DFT code for the band edges and the permittivity, our DFT code for the search for higher spins, and pydefect 0.10.1 for the correction", "known_error": "Seven anion vacancies' levels were 0.6 eV from measured ones on average; formation energies were 0.5 eV off for Schottky and Frenkel pairs, nearly all in halides, and a like calculation of neutral oxygen vacancies was 0.8 eV off."}, "notes": ["Charges from +3 to −1 were calculated, in a supercell of 128 atoms whose images lie 9.9 Å apart. There, at one mean-value k-point, away from Γ, VASP relaxed nine defect structures with PBEsol, and then, with r²SCAN+rVV10, the best at each charge that the defect held. A relaxation stops, often at its first step in the second functional, once it is predicted to gain under 4 meV more in the first or 8 meV in the second, and that gain is counted. One that runs out of steps may have up to 50 meV left. The size correction (after Kumagai and Oba) uses a static permittivity of 2.7 to 3.2 by axis.", "The remaining notes are on the crystal's structure and ground state.", "In a crystal of molecules, the gap in r²SCAN+rVV10 was typically 35 to 45% narrower than by G₀W₀ in our tests."], "caution": "Some of these results are doubtful; see the notes after them.", "structure": {"cell": {"a": 7.926, "b": 5.893, "c": 15.403, "beta": 109.05}, "sites": [["C", "4e", 0.1589, 0.2392, 0.071], ["C", "4e", 0.1654, 0.1869, 0.4162], ["C", "4e", 0.2034, 0.1166, 0.5075], ["C", "4e", 0.2115, 0.0487, 0.3549], ["C", "4e", 0.2838, 0.5937, 0.037], ["C", "4e", 0.2931, 0.6593, 0.8847], ["C", "4e", 0.3274, 0.7315, 0.9747], ["C", "4e", 0.3415, 0.6936, 0.317], ["H", "4e", 0.0982, 0.1528, 0.894], ["H", "4e", 0.1837, 0.1012, 0.2842], ["H", "4e", 0.3106, 0.6482, 0.1074], ["H", "4e", 0.3877, 0.6049, 0.4966], ["N", "4e", 0.1241, 0.1209, 0.1226], ["F", "4e", 0.1957, 0.6113, 0.2517], ["F", "4e", 0.4359, 0.6915, 0.7728], ["F", "4e", 0.4404, 0.5131, 0.3572]], "relaxed_in": "r²SCAN+rVV10", "starting_structure": "a measured one from the Crystallography Open Database"}, "values": {"host_band_gap_eV": 4.77, "stable_charges": [1, 0, -1], "transition_levels": [{"charges": "+1/0", "above_valence_band_eV": 0.96, "below_conduction_band_eV": 3.81}, {"charges": "0/-1", "above_valence_band_eV": 4.43, "below_conduction_band_eV": 0.34}], "formation_energy_with_fermi_level_at_valence_band_top_eV": {"+1": 2.07, "0": 3.04, "-1": 7.46}, "formation_energy_with_fermi_level_in_mid_gap_eV": 3.04, "growth_for_these_energies": {"chemical_potentials_from_elements_at_0_K_eV": {"N": 0.0}, "in_equilibrium_with": ["the phases into which the crystal would decompose, in its place"]}, "unpaired_electrons": {"+1": 0, "0": 1, "-1": 0}, "capture_of_a_carrier": {"charge_before": 1, "captures": "electron", "zero_phonon_line_eV": 3.81, "relaxation_energy_eV": 0.46, "mean_phonon_energy_meV": 91, "huang_rhys_factor": null, "classical_barrier_to_nonradiative_capture_eV": null, "emission_peak_if_radiative_eV": 3.34, "emission_width_at_300_K_eV": 0.5}}, "ground_state": {"method": "r²SCAN+rVV10", "program": "our DFT code", "energy_above_hull_meV_per_atom": 314, "magnetic_order": "none"}, "notes_on_the_results": {"notes": ["Aligned by the mean electrostatic potential, HSE06's valence-band top lies 0.36 eV below r²SCAN+rVV10's, and its conduction-band bottom 0.41 eV above r²SCAN+rVV10's, whose gap is 4.00 eV with the supercell's settings. Unless it is said below, a deep level stays put while those edges move, so its depth changes by that edge's shift.", "At a charge of +1, one C atom nearby moves 2.0 Å away from the site, and then has 4 C at 1.45 to 1.60 Å. At a charge of 0, with one unpaired electron and 73% of the atoms' spin on three C, one C atom nearby moves 2.0 Å away from the site, and then has 4 C at 1.46 to 1.54 Å. At a charge of −1, one C atom nearby moves 1.9 Å away from the site, and then has 4 C at 1.46 to 1.56 Å.", "By these energies the crystal can't form from F₂, H₂ and N₂ at 1000 K and 1 bar (−1.09 eV for F, −0.71 eV for H and −1.03 eV for N), so, of the growths that its competing phases allow, the one that needs the least of those gases is taken, whether or not it is the best. These energies put the crystal 313 meV per atom above its competing phases of other formulas, so it is taken as level with them, which narrows the chemical potentials' range or fixes them.", "Where a closed shell's last filled and first empty orbitals lay close in energy and were at least partly localised, our DFT code relaxed it in r²SCAN+rVV10 both without spin and as a triplet. For the charge of −1, where they lay 0.10 eV apart, the triplet puts an electron into the conduction band, and so isn't counted as a state of the defect; its total energy is 0.39 eV higher than the closed shell's. No state with opposed spins and no net moment was sought.", "At a charge of +1 the defect can capture an electron from the conduction-band bottom, which frees 3.81 eV. The atoms then move, by 3.4 amu^½ Å in mass-weighted distance, and give 0.46 eV to phonons, so the emission peaks at 3.34 eV. Of that relaxation, 0.10 eV is the correction for the cell's size, mostly for the ions' polarisation beyond it. The motion and its forces are only those within the cell. By the forces that set off that motion, the phonons' mean energy is 91 meV. That makes the band 0.48 eV wide at half its height in the cold, and 0.50 eV at 300 K. The classical barrier to capture and the Huang–Rhys factor are too sensitive to the small forces that were left on the initial structure to be given. Any error in HSE06's gap passes into these energies. Stiff modes rule the phonons' mean energy, and far softer ones the atoms' motion, so a Huang–Rhys factor made from that energy couldn't be trusted. The electron is taken from its band's edge, though by this method it first traps itself in this crystal, by 0.37 eV, which would lower the zero-phonon line by as much. In our tests in GaN, this method's emission peaks were 0.15 to 0.9 eV too low.", "No growth is in equilibrium with so unstable a crystal. Its own atoms' chemical potentials are on average 0.31 eV higher than those that are used, and one element's may be many times that, which would shift the formation energies, but not the levels.", "The level (0/−1) lies inside r²SCAN's own conduction band, and would leave the gap if it moved with that edge to HSE06's. By this method, the last electron at a charge of −1 is bound hardly more deeply, if at all, than one that traps itself in the perfect crystal, which gains 0.37 eV with its self-interaction avoided. So it may belong or pass to the host, and that charge may not be stable. Only the nearest neighbours are listed, so longer bonds may be left out. HSE06 often makes so wide a gap too narrow, by a few tenths of an eV or, in the widest, by over 2 eV, so levels may lie further from one edge or both than is given, and one just inside the true gap may be missed. The edges' error also passes into the formation energies of charged states, and of those with a shallow or localised carrier.", "The remaining notes are on the crystal's structure and ground state.", "Its volume ends 7% smaller than in the measured structure from which it began. The calculation leaves out thermal and zero-point expansion."]}, "run_times": {"this_property": ["Our DFT code, r²SCAN single point, 2 runs (64 atoms): 9 s (18 k-points) and 19 s (60 k-points) on 16 vCPUs (AMD EPYC).", "Our DFT code, r²SCAN single point with band energies, 4 runs (64 atoms): from 13 s (32 k-points, bands at 4 k-points) to 37 s (18 k-points, bands at 89 k-points) on 16 vCPUs (AMD EPYC), summing to 1.7 min.", "Our DFT code, HSE06 single point with band energies (64 atoms, 8 k-points, bands at 2 k-points): 3.9 min on 16 vCPUs (AMD EPYC).", "Our DFT code, r²SCAN DFPT Γ-point phonons, permittivity and Born charges with their ground state (64 atoms, 18 k-points, further k-points of its own for the field's response): 2.9 min on 16 vCPUs (AMD EPYC).", "pydefect, finite-size charge corrections, 12 runs: 2 to 4 s each on 4 vCPUs, summing to 33 s.", "Our DFT code, r²SCAN+rVV10 relaxation of a supercell's atoms, to compare its spins, 2 runs (127 atoms, 1 k-point): 2.1 min (4 steps) and 28 min (spin-polarised, 8 steps) on 4 vCPUs.", "Its runs, timed or not, include those on the perfect crystal, and any on an element, but not those behind its hull of competing phases."]}}